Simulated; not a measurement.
{"formula": "Zr3Ni3Sb4", "space_group": "I-43d", "property": "lattice thermal conductivity", "of": {"temperature_K": 300}, "method": {"name": "the phonons' Boltzmann equation with three-phonon, four-phonon and isotope scattering, and wave-like tunnelling between branches, on forces from r²SCAN", "program": "The DFT code, phono3py 4.13 and FourPhonon 1.3, with our own scripts for the force constants and the isotopes' scattering", "known_error": "In our test of r²SCAN near 300 K on 44 crystals that are bonded in three dimensions, it lay typically 13% above single crystals' measured values and 50% above polycrystals', and one in ten was off by a factor of 2. Our tests used an earlier version of our scripts."}, "notes": ["The conductivity is a mean over directions, for the perfect lattice as it is at 0 K, whether or not that survives to this temperature.", "The force constants were fitted to the forces in 50 randomly displaced supercells, with Born charges found by perturbation theory with r²SCAN.", "The strongest bonds set the cubic forces' share, which says little of a loosely held atom.", "The carriers' medians are weighted by the heat that each mode carries, and that of the free path needn't be the product of the other two. These medians follow whichever modes still carry the heat, so more scattering can raise them.", "Branches are counted from the lowest at each wavevector.", "The phonons' mesh has 343 wavevectors, and a listed mode's share of the heat is that of all its equivalent wavevectors together. The modes nearest Γ also stand for the longer waves that the mesh misses, so their shares, and those of the lowest frequencies, depend on the mesh.", "Tunnelling between branches is in the conductivity, and is left out of the shares of the heat and of the medians.", "The grains' walls are taken to scatter every phonon.", "Wavevectors q are in the reciprocal axes of the conventional cell.", "The values leave out spin–orbit coupling."], "caution": "The crystal's structure or ground state is in some doubt; see the notes after the results.", "structure": {"cell": {"a": 9.093}, "sites": [["Zr", "12a", 0.375, 0, 0.25], ["Ni", "12b", 0.875, 0, 0.25], ["Sb", "16c", 0.0812, 0.0812, 0.0812]], "relaxed_in": "r²SCAN", "starting_structure": "a measured one from the Crystallography Open Database"}, "values": {"conductivity_W_per_m_K": 4.1, "isotopically_pure_conductivity_W_per_m_K": 4.1, "conductivity_in_100_nm_grains_W_per_m_K": 2.9, "frequency_below_which_heat_is_carried_in_100_nm_grains_cm-1": {"50%": 66, "90%": 141}, "percent_of_heat_by_the_lowest_three_branches_in_100_nm_grains": 60, "lattice_thermal_diffusivity_mm2_per_s": 1.9, "isochoric_heat_capacity_MJ_per_m3_K": 2.09, "heat_carriers": {"median_free_path_nm": null, "median_speed_km_per_s": 2.6, "median_lifetime_ps": null, "percent_of_heat_capacity_that_carries_half_the_heat": null}, "frequency_below_which_heat_is_carried_cm-1": {"50%": 54, "90%": 125}, "percent_of_heat_by_frequency_cm-1": {"0 to 40": 37, "40 to 60": 17, "60 to 80": 17, "80 to 100": 11, "100 to 120": 7, "120 to 140": 4, "140 to 160": 3, "over 160": 4}, "percent_of_heat_by_branch": {"1": 20, "2": 23, "3": 28, "4": 3, "5": 1, "6": 2, "7 to 60": 22}, "modes_that_carry_the_most_heat": [{"branch": 3, "at": "q = (1/7, 1/7, 0)", "equivalent_wavevectors": 12, "frequency_cm-1": 38, "speed_km_per_s": 4.9, "lifetime_ps": null, "percent_of_heat": null}, {"branch": 2, "at": "q = (1/7, 1/7, 0)", "equivalent_wavevectors": 12, "frequency_cm-1": 22, "speed_km_per_s": 2.9, "lifetime_ps": null, "percent_of_heat": null}, {"branch": 1, "at": "q = (1/7, 1/7, 0)", "equivalent_wavevectors": 12, "frequency_cm-1": 21, "speed_km_per_s": 2.8, "lifetime_ps": null, "percent_of_heat": null}, {"branch": 3, "at": "q = (2/7, 1/7, 1/7)", "equivalent_wavevectors": 24, "frequency_cm-1": 63, "speed_km_per_s": 4.5, "lifetime_ps": null, "percent_of_heat": null}, {"branch": 2, "at": "q = (2/7, 1/7, 1/7)", "equivalent_wavevectors": 24, "frequency_cm-1": 37, "speed_km_per_s": 2.7, "lifetime_ps": null, "percent_of_heat": null}, {"branch": 1, "at": "q = (2/7, 1/7, 1/7)", "equivalent_wavevectors": 24, "frequency_cm-1": 36, "speed_km_per_s": 2.6, "lifetime_ps": null, "percent_of_heat": null}, {"branch": 3, "at": "q = (2/7, 0, 0)", "equivalent_wavevectors": 6, "frequency_cm-1": 54, "speed_km_per_s": 4.9, "lifetime_ps": null, "percent_of_heat": null}, {"branch": 2, "at": "q = (3/7, 2/7, 1/7)", "equivalent_wavevectors": 48, "frequency_cm-1": 54, "speed_km_per_s": 2.4, "lifetime_ps": null, "percent_of_heat": null}], "heat_capacity_weighted_anharmonic_linewidth_percent_of_frequency": 0.76, "cubic_forces_at_classical_thermal_displacements_percent_of_harmonic": 16, "four_phonon_percent_of_heat_carrying_phonons_scattering": 5, "tunnelling_percent_of_conductivity": 8}, "measured": ["Measured: thermal conductivity 4.588 W/(m K) (300 K).", "Measured: thermal conductivity 4.3 W/(m K) (polycrystal, 295 K, measured total thermal conductivity)."], "ground_state": {"method": "r²SCAN", "program": "dft", "energy_above_hull_meV_per_atom": 16, "magnetic_order": "none"}, "notes_on_the_results": {"notes": ["The isotopes' scattering is by Tamura's formula, with each atom's density of modes from our own sum over 16,666 wavevectors, in place of phono3py's widths. The Boltzmann equation's time includes two further solutions that were made as checks.", "The conductivity may not be converged, since the mesh of phonons has only 343 wavevectors.", "In a piezoelectric crystal single modes' lifetimes are sensitive to the dynamical quadrupoles, which are left out. So the listed modes have no lifetimes or shares of the heat, and only the speed is given for the carriers.", "The conductivity would be 5% higher without four-phonon scattering, and 1% higher in the relaxation-time approximation.", "Our own correction for the longest sound waves, which phono3py's mesh samples poorly, gives 14% of the conductivity.", "Tunnelling isn't calculated again for the mean values without four-phonon scattering, with one isotope of each element and in grains, but is held at 0.33 W/(m K).", "By the fitted force constants, the lowest optical mode at Γ is 93 cm⁻¹, with 51% of its kinetic energy on Sb and 47% on Zr; and the lowest mode of the waves that double the cell, at N, is 63 cm⁻¹, moving the atoms mostly across the wavevector, with 50% of its kinetic energy on Sb, 31% on Zr and 19% on Ni.", "A separate calculation of its harmonic spectrum, by frozen waves, found no imaginary mode at its own wavevectors.", "The remaining notes are on the crystal's structure and ground state.", "Without spin–orbit coupling, a narrow gap in r²SCAN of a compound of Sb, Te, Hg or Tl can be too wide as well as too narrow."]}, "run_times": {"this_property": ["Drawing of randomly displaced supercells: 1 s on 4 vCPUs (Intel Xeon).", "r²SCAN single point, 54 runs: from 25 s (60 atoms, 2×2×2 k-mesh) to 2.1 min (100 atoms, 12 k-points) on 16 vCPUs, summing to 53 min.", "r²SCAN DFPT permittivity and Born charges with their ground state (20 atoms, 5×5×5 k-mesh, further k-points of its own for the field's response): 57 s on 16 vCPUs (AMD EPYC).", "phono3py and FourPhonon, phonon Boltzmann transport with three-phonon scattering and randomly sampled four-phonon processes, after a fit of force constants to given forces (20 atoms, 343 three-phonon q-points): 2.5 min on 16 vCPUs (AMD EPYC).", "Together these used 15 vCPU-hours."]}}